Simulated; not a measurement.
{"formula": "Mg2Co3Ga", "space_group": "P6_3/mmc", "property": "electric field gradients and quadrupole couplings", "method": {"name": "r²SCAN", "program": "dft", "known_error": "In our tests on 74 crystals, none a known magnet or with a U, 83 quadrupole couplings lay typically 10% from the measured ones, but small ones can be far off, and in four salts with nearly degenerate d orbitals Fe's Mössbauer splittings were mostly 1.6 to 3 times too large."}, "notes": ["The gradients are for atoms at rest. Vzz is the tensor's principal value of largest size. A coupling is the size of eQVzz/h, for the isotope's tabulated quadrupole moment Q (Stone, IAEA, INDC(NDS)-0833, 2021).", "The gradients are those of the magnetic state, whose order, uneven filling of the orbitals or slight distortion can give a site a gradient or an asymmetry that the structure's symmetry forbids. Where it makes a site's atoms differ, the largest is given. An NQR line leaves out the hyperfine field of that order, which would split it.", "The remaining notes are on the crystal's structure and ground state.", "r²SCAN puts the magnetic metals Cr, Fe and Co too low in energy beside many of their compounds, so one that has been made can seem unstable, most of all where that element is among its competing phases.", "r²SCAN can give a metal moments that are too large, or that the real one lacks, and can choose the wrong order."], "caution": "Some of these results are doubtful; see the notes after them.", "values": {"sites": {"Mg": {"Vzz_1e21_V_per_m2": -0.73, "asymmetry": 0.0, "isotope": "25Mg", "quadrupole_coupling_size_MHz": 3.53, "highest_NQR_line_MHz": 1.06}, "Co": {"Vzz_1e21_V_per_m2": -0.23, "asymmetry": 0.36, "isotope": "59Co", "quadrupole_coupling_size_MHz": 2.29, "highest_NQR_line_MHz": 0.484}, "Ga": {"Vzz_1e21_V_per_m2": -11.2, "asymmetry": 0.0, "Vzz_axis": "along c", "isotope": "69Ga", "quadrupole_coupling_size_MHz": 46.1, "highest_NQR_line_MHz": 23.1}}}, "structure": {"cell": {"a": 4.895, "c": 8.021}, "sites": [["Mg", "4f", "1/3", "2/3", 0.0679], ["Co", "6h", 0.8296, 0.6592, 0.25], ["Ga", "2a", 0, 0, 0]], "relaxed_in": "r²SCAN", "starting_structure": "a calculated one from the Open Quantum Materials Database"}, "ground_state": {"method": "r²SCAN", "program": "dft", "energy_above_hull_meV_per_atom": 9, "magnetic_order": "ferromagnetic"}, "notes_on_the_results": {"notes": ["By Löwdin's projections, Ga's p orbital along the axis of Vzz holds 1.11 electrons, and the two across it 1.04 each on average. These counts move charge from anions to cations, so they compare only between sites with like neighbours, and to about 0.03 electron. In our tests an imbalance of under 0.2 electron followed the gradient poorly.", "At Mg and Co, a coarser mesh of k-points may change the gradient by up to a quarter, or by 0.04 × 10²¹ V/m² where it is small.", "The remaining notes are on the crystal's structure and ground state.", "The crystal lies 9 meV per atom above another structure of this formula, one from our own calculations in space group R-3m."]}, "run_times": {"this_property": ["r²SCAN single point with electric field gradients, 2 runs (12 atoms, spin-polarised): 17 s (600 k-points) and 34 s (1,352 k-points) on 16 vCPUs (AMD EPYC).", "r²SCAN single point (12 atoms, 600 k-points, spin-polarised): 25 s on 16 vCPUs (AMD EPYC).", "Together these used 20 vCPU-minutes."]}}